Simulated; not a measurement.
{"formula": "HfBr2Cl6", "space_group": "C2/c", "property": "relaxed structure and formation energy", "method": {"name": "r²SCAN+rVV10", "program": "dft", "known_error": "On crystals of molecules or chains in our tests, it missed measured formation enthalpies by 0.07 eV per atom and volumes by 3% on average. Its competing phases and elements may have used any of our builds. Put on one zero, their energies agreed within 0.13 meV per atom in nine of ten, but about one magnetic run in fifty ended in another state."}, "notes": ["The values with spin–orbit coupling rest on a further run, with no atom moved. All the others leave it out.", "The hull is built from a list of measured and predicted phases of these elements, in the same method. Most of those were relaxed by a learned potential and then loosely by DFT, which in a few left the potential's cell as it was.", "In our tests the cohesive energies of 22 transition metals missed by 0.4 eV per atom on average, and a compound carries its elements' errors in proportion.", "A label such as Cl1 counts that element's sites, in the structure's order.", "The formation energy is relative to hcp Hf, solid Br₂ and Cl₂ molecules.", "Our list of phases has no other structure of this formula, so none was compared.", "The gap of a halide in r²SCAN+rVV10 is typically 25 to 35% too narrow, by our tests."], "caution": "Some of these results are doubtful; see the notes after them.", "structure": {"cell": {"a": 14.331, "b": 11.942, "c": 6.789, "beta": 115.18}, "sites": [["Hf", "4e", 0, 0.091, 0.25], ["Br", "8f", 0.1339, 0.5005, 1.0012], ["Cl", "8f", 0.0982, 0.0709, 0.6569], ["Cl", "8f", 0.1224, 0.2165, 0.2483], ["Cl", "8f", 0.1338, 0.36, 0.7558]], "relaxed_in": "r²SCAN+rVV10", "before_relaxation": {"source": "a calculated one from the Alexandria database", "space_group": "C2/c", "cell": {"a": 15.775, "b": 13.117, "c": 7.023, "beta": 101.98}, "sites": [["Hf", "4e", 0, 0.0802, 0.25], ["Br", "8f", 0.1354, 0.4999, 0.9494], ["Cl", "8f", 0.0806, 0.0667, 0.6043], ["Cl", "8f", 0.1057, 0.1943, 0.2017], ["Cl", "8f", 0.1353, 0.3758, 0.6997]]}}, "values": {"formation_energy_eV_per_atom": -1.223, "energy_above_hull_meV_per_atom": 41, "cohesive_energy_eV_per_atom": 3.17, "band_gap_eV": 2.48, "gap_is_direct": false, "least_direct_gap_eV": 2.6, "density_g_per_cm3": 3.48, "volume_Å3_per_atom": 29.21, "magnetic_order": "none", "formation_energy_with_spin_orbit_eV_per_atom": -1.222, "band_gap_with_spin_orbit_eV": 2.44, "least_direct_gap_with_spin_orbit_eV": 2.56, "dimensions_of_bonding": 1, "is_polar": false, "nearest_neighbours_Å": {"Hf–Cl": 2.31, "Br–Cl": 2.36}, "neighbours": {"Hf": "6 Cl (2 at 2.31, 2 at 2.52 and 2 at 2.62 Å) [HfCl₆ octahedron, uneven bonds, angles 77 to 99°]", "Br": "2 Cl at 2.36 and 2.40 Å (179° apart)", "Cl1": "2 Hf at 2.52 and 2.62 Å (103° apart)", "Cl2": "1 Hf at 2.31 Å", "Cl3": "2 Br at 2.36 and 2.40 Å (91° apart)"}, "lowest_mixture_of_other_formulas": [{"formula": "HfCl4", "space_group": "P2/c", "share_of_atoms": 0.556, "formation_energy_eV_per_atom": -2.168, "structure_is_from": "the Materials Project"}, {"formula": "BrCl", "space_group": "Cmcm", "share_of_atoms": 0.444, "formation_energy_eV_per_atom": -0.132, "structure_is_from": "the Materials Project"}], "energy_above_that_mixture_meV_per_atom": 41}, "notes_on_the_results": {"notes": ["DFT reaches this structure both by itself and after a learned potential has taken the relaxation's first steps. No distortion of lower symmetry was looked for, except any that an order of spins or orbitals brings, so the crystal may be unstable against one.", "The crystal's relaxation moved far from the starting structure.", "Through its 6 Cl, Hf shares edges with 2 Hf. That count leaves out Br.", "The strongest bonds, judged by their lengths, form chains, and the shortest contact between those is Cl–Cl at 3.51 Å.", "No moments survive from a start with parallel spins.", "The band gap is indirect, from Γ to a point near k = (0.57, 0, −0.46). The least direct gap lies at Γ. Here k is in the reciprocal axes of the conventional cell."]}, "run_times": {"relaxation_and_ground_state": ["The learned potential PET-MAD, first guess at the structure, which DFT may not use (18 atoms): 13 s on 4 vCPUs (Intel Xeon).", "r²SCAN+rVV10 single point, 2 runs (18 atoms, 18 k-points, spin-polarised): 8 to 15 s each on 16 vCPUs (Intel Xeon).", "r²SCAN+rVV10 single point (18 atoms, 12 k-points): 20 s on 4 vCPUs (Intel Xeon).", "r²SCAN+rVV10 relaxation, 4 runs (18 atoms): from 15 s (12 k-points, 6 steps) to 22 s (90 k-points, 2 steps) on 16 vCPUs (Intel Xeon), summing to 79 s.", "r²SCAN+rVV10 single point with band energies, 3 runs (18 atoms, 24 k-points): from 10 s (bands at 15 k-points) to 23 s (bands at 51 k-points) on 16 vCPUs (Intel Xeon), summing to 44 s.", "r²SCAN+rVV10+SOC single point with band energies (18 atoms, 12 k-points, bands at 12 k-points): 25 s on 16 vCPUs (Intel Xeon).", "Together these used 48 vCPU-minutes."]}}